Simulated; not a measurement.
{"material": "amorphous Lu₀.₉Ga₀.₁O₁.₅ on GaN", "family": "amorphous insulators on GaN and silicon carbide", "design": {"channel": "GaN", "host": "Lu", "guest": "Ga", "share": 0.1, "nitrogen": 0}, "what": "one cell of amorphous Lu₀.₉Ga₀.₁O₁.₅", "formula": "Ga4Lu36O60", "method": "Quenched from the melt with the learned potential PET-MAD, which also gave the vibrations, and relaxed with its cell in r²SCAN (our DFT code). The gap with vibrations is from one snapshot, so its difference from the gap at rest is noisy. A gap is at Γ. It passes over one filled level for every 20 anions, and up to as many empty ones that are spread over fewer than ten atoms. The optical permittivity is from r²SCAN in VASP.", "check_against_measurements": {"summary": "Barriers for holes were compared with 18 photoemission values from three groups, mostly of simple oxides on GaN. A change of insulator within one group's values was 0.63 eV off, against 1.03 eV for predicting no change, but among the metal oxides alone it was hardly better than predicting no change. Barriers for electrons failed the same check (1.6 eV off, no better than no change), and oxynitrides, the interface's own dipole and the other properties are unchecked.", "properties": {"barrier for holes": {"bar": "missed, with an error in a change of 0.63 eV, where 0.5 was allowed and predicting no change gives 1.03", "least_change_taken_as_resolved": "0.65 eV"}}, "failed": {"barrier for electrons": "an error in a change of 1.63 eV, against a bar of 0.50 and 1.60 for predicting no change"}}, "known_limit": "Against 12 measured cases on GaN and SiC, ten of this method's conduction edges were within about 0.8 eV, as often high as low. MgO's was about 3 eV too low, and that of an oxide of Al and Ti 1.5 eV too high. So a change in the barrier for electrons between insulators was no better than predicting none.", "caveats": ["By our own rule, a cell is partly crystallised if its cations' strongest Bragg peak is over half a perfect crystal's. Glassy ones have 0.15 to 0.4 of it, and some lie between.", "The hybrid's gaps of these glasses can miss those of real films by about 2 eV either way. Silica's is 9.9 eV against a measured 8.9 (Afanas'ev and Stesmans, 2000), and MgO's barriers on GaN are 2.3 eV for holes and 0.1 for electrons, against a measured 1.2 and 2.8 (Supardan and colleagues, 2019)."], "quench_ps": 14.1, "partly_crystallised": false, "density_g_cm3": 8.68, "optical_permittivity_zz": 3.536, "gap_ev": {"r2scan": 3.625, "hse06": 4.799, "dielectric_dependent_pbe0": 5.839, "dielectric_dependent_pbe0_with_vibrations": 5.654}, "cations": {"Ga": {"anions_around": 4.25, "median_bond_angstrom": 1.862}, "Lu": {"anions_around": 5.833, "median_bond_angstrom": 2.216}}, "largest_force_left_ev_angstrom": 0.053, "structure_from_learned_potential": {"lattice_angstrom": [[11.252, 0.0, 0.0], [0.0, 11.252, 0.0], [0.0, 0.0, 11.252]], "sites_fractional": [["O", 0.2673, 0.4477, 0.5592], ["Lu", 0.1958, 0.1326, 0.0753], ["Lu", 0.7503, 0.4429, 0.8032], ["Lu", 0.7162, 0.6049, 0.1909], ["O", 0.1783, 0.2902, 0.9469], ["O", 0.2623, 0.0577, 0.9041], ["O", 0.7628, 0.9098, 0.0184], ["Lu", 0.7383, 0.1276, 0.3254], ["Lu", 0.2078, 0.4986, 0.7414], ["Lu", 0.7681, 0.8716, 0.6465], ["O", 0.3738, 0.3997, 0.7759], ["O", 0.3402, 0.5432, 0.9937], ["Lu", 0.4934, 0.0547, 0.654], ["Lu", 0.3497, 0.2263, 0.8588], ["O", 0.7769, 0.5847, 0.011], ["O", 0.619, 0.3788, 0.9261], ["O", 0.607, 0.7955, 0.5949], ["O", 0.8263, 0.3307, 0.6677], ["Lu", 0.0415, 0.9627, 0.4485], ["O", 0.8848, 0.6435, 0.2805], ["Lu", 0.4868, 0.4972, 0.8835], ["Ga", 0.7044, 0.3643, 0.5388], ["O", 0.0781, 0.3569, 0.7177], ["O", 0.3555, 0.2927, 0.414], ["O", 0.7923, 0.5044, 0.5021], ["Lu", 0.1849, 0.9713, 0.7233], ["O", 0.2341, 0.7491, 0.1264], ["Lu", 0.4281, 0.3605, 0.5876], ["O", 0.4118, 0.8048, 0.2765], ["Lu", 0.6856, 0.0514, 0.8882], ["O", 0.9283, 0.0848, 0.3442], ["O", 0.0897, 0.5924, 0.6121], ["Lu", 0.0655, 0.6805, 0.2209], ["O", 0.0994, 0.8552, 0.8407], ["O", 0.8951, 0.9813, 0.5676], ["O", 0.3518, 0.4847, 0.2324], ["O", 0.0706, 0.1235, 0.7029], ["Lu", 0.5343, 0.8391, 0.4201], ["O", 0.5902, 0.8801, 0.8435], ["O", 0.6599, 0.6751, 0.3792], ["O", 0.1678, 0.6057, 0.3683], ["Lu", 0.3476, 0.1104, 0.3686], ["Lu", 0.165, 0.2396, 0.5864], ["O", 0.1802, 0.0917, 0.466], ["Lu", 0.4948, 0.3718, 0.2887], ["O", 0.666, 0.9454, 0.3214], ["Ga", 0.2612, 0.8665, 0.2416], ["O", 0.6043, 0.4252, 0.6648], ["O", 0.8237, 0.2804, 0.2348], ["Ga", 0.5109, 0.1587, 0.1056], ["O", 0.3937, 0.7671, 0.9416], ["O", 0.5601, 0.4286, 0.4521], ["Lu", 0.0007, 0.7224, 0.7161], ["O", 0.2914, 0.6707, 0.7376], ["O", 0.427, 0.6786, 0.5337], ["O", 0.0806, 0.514, 0.118], ["O", 0.4865, 0.998, 0.0836], ["O", 0.129, 0.8444, 0.591], ["O", 0.5045, 0.1158, 0.8454], ["Lu", 0.7412, 0.3308, 0.069], ["O", 0.885, 0.5655, 0.7608], ["O", 0.097, 0.5964, 0.8574], ["O", 0.8845, 0.3654, 0.9397], ["O", 0.1221, 0.8429, 0.3236], ["O", 0.5945, 0.7214, 0.1043], ["Lu", 0.4052, 0.6639, 0.1333], ["Lu", 0.2349, 0.412, 0.0854], ["Lu", 0.9603, 0.5514, 0.9734], ["Lu", 0.8406, 0.1389, 0.6451], ["O", 0.6816, 0.0445, 0.6844], ["Lu", 0.2062, 0.7238, 0.9349], ["Lu", 0.4192, 0.9501, 0.9174], ["O", 0.0005, 0.7458, 0.0398], ["Lu", 0.4596, 0.7564, 0.7313], ["O", 0.4541, 0.0016, 0.4762], ["Lu", 0.9942, 0.249, 0.2986], ["O", 0.8489, 0.8176, 0.8093], ["O", 0.8566, 0.1076, 0.8356], ["Lu", 0.9598, 0.4576, 0.6028], ["Lu", 0.9518, 0.9146, 0.9591], ["O", 0.6695, 0.1548, 0.0593], ["Lu", 0.7048, 0.7419, 0.9164], ["O", 0.271, 0.0257, 0.2145], ["O", 0.718, 0.2105, 0.4911], ["O", 0.3847, 0.2494, 0.0552], ["O", 0.6265, 0.4459, 0.1776], ["O", 0.5286, 0.1837, 0.2685], ["O", 0.1639, 0.2799, 0.2162], ["Lu", 0.2162, 0.4284, 0.3713], ["O", 0.5966, 0.6254, 0.7969], ["O", 0.0284, 0.0846, 0.0142], ["O", 0.3514, 0.1929, 0.6553], ["Lu", 0.6278, 0.9017, 0.1477], ["Lu", 0.0088, 0.2271, 0.8683], ["Ga", 0.8225, 0.6547, 0.4281], ["O", 0.3735, 0.9271, 0.7211], ["Lu", 0.5986, 0.5982, 0.5479], ["O", 0.8735, 0.7361, 0.5551], ["O", 0.0518, 0.3413, 0.4564], ["Lu", 0.2294, 0.689, 0.5273]]}, "structure_after_r2scan": {"lattice_angstrom": [[11.05, 0.135, 0.1], [0.135, 11.472, 0.127], [0.1, 0.127, 11.379]], "sites_fractional": [["O", 0.2724, 0.4298, 0.5537], ["Lu", 0.1824, 0.141, 0.0799], ["Lu", 0.7507, 0.4486, 0.7929], ["Lu", 0.7279, 0.6012, 0.1986], ["O", 0.1655, 0.2966, 0.9541], ["O", 0.2453, 0.0577, 0.9098], ["O", 0.7604, 0.9124, 0.0247], ["Lu", 0.7303, 0.1278, 0.3318], ["Lu", 0.2257, 0.5055, 0.7248], ["Lu", 0.7573, 0.8634, 0.6523], ["O", 0.3703, 0.3775, 0.7714], ["O", 0.3641, 0.5329, 0.9914], ["Lu", 0.4809, 0.0387, 0.6563], ["Lu", 0.3364, 0.2197, 0.8586], ["O", 0.8234, 0.5972, 0.0319], ["O", 0.6295, 0.3893, 0.9247], ["O", 0.5829, 0.7884, 0.6029], ["O", 0.8331, 0.3308, 0.6636], ["Lu", 0.0363, 0.9656, 0.4527], ["O", 0.8817, 0.6565, 0.2956], ["Lu", 0.4884, 0.49, 0.8558], ["Ga", 0.7063, 0.3746, 0.5389], ["O", 0.0902, 0.3641, 0.7204], ["O", 0.3621, 0.2827, 0.4117], ["O", 0.8054, 0.4986, 0.4966], ["Lu", 0.1781, 0.9716, 0.7285], ["O", 0.2467, 0.7359, 0.1515], ["Lu", 0.4325, 0.3388, 0.5881], ["O", 0.4401, 0.8282, 0.2481], ["Lu", 0.6748, 0.0461, 0.8952], ["O", 0.9217, 0.0812, 0.3505], ["O", 0.1039, 0.6021, 0.6075], ["Lu", 0.0579, 0.6833, 0.2197], ["O", 0.0936, 0.8582, 0.8439], ["O", 0.8871, 0.9775, 0.5747], ["O", 0.3553, 0.4772, 0.2307], ["O", 0.0626, 0.1261, 0.7012], ["Lu", 0.5264, 0.8422, 0.4189], ["O", 0.5889, 0.8735, 0.8606], ["O", 0.6483, 0.6761, 0.389], ["O", 0.1453, 0.589, 0.3597], ["Lu", 0.3408, 0.1097, 0.3627], ["Lu", 0.1619, 0.2393, 0.5877], ["O", 0.1642, 0.1032, 0.4538], ["Lu", 0.5028, 0.3695, 0.2908], ["O", 0.6641, 0.9496, 0.3231], ["Ga", 0.274, 0.8655, 0.2396], ["O", 0.5999, 0.43, 0.6658], ["O", 0.8234, 0.2725, 0.2362], ["Ga", 0.5112, 0.1625, 0.1012], ["O", 0.372, 0.7677, 0.9464], ["O", 0.5542, 0.4314, 0.4534], ["Lu", 0.0065, 0.7286, 0.7171], ["O", 0.4007, 0.6014, 0.7011], ["O", 0.3945, 0.7012, 0.4641], ["O", 0.1024, 0.5497, 0.0859], ["O", 0.4997, 0.0062, 0.0725], ["O", 0.1241, 0.8512, 0.5965], ["O", 0.4912, 0.1064, 0.8425], ["Lu", 0.7445, 0.3305, 0.0666], ["O", 0.9005, 0.5612, 0.7653], ["O", 0.1196, 0.6151, 0.845], ["O", 0.8848, 0.3624, 0.9319], ["O", 0.1421, 0.8352, 0.3442], ["O", 0.6071, 0.7131, 0.104], ["Lu", 0.4177, 0.6522, 0.1231], ["Lu", 0.2447, 0.4143, 0.0816], ["Lu", 0.9764, 0.5233, 0.9446], ["Lu", 0.8297, 0.1351, 0.6481], ["O", 0.6714, 0.0369, 0.6864], ["Lu", 0.1785, 0.7326, 0.9696], ["Lu", 0.4048, 0.9503, 0.928], ["O", 0.0252, 0.8037, 0.0695], ["Lu", 0.4759, 0.7551, 0.7673], ["O", 0.4408, 0.0014, 0.4762], ["Lu", 0.9928, 0.2441, 0.3132], ["O", 0.8505, 0.8185, 0.8105], ["O", 0.8488, 0.1049, 0.8362], ["Lu", 0.9705, 0.464, 0.6002], ["Lu", 0.9468, 0.9356, 0.961], ["O", 0.667, 0.1686, 0.0436], ["Lu", 0.7226, 0.7384, 0.9333], ["O", 0.2633, 0.0232, 0.2101], ["O", 0.7075, 0.2194, 0.4942], ["O", 0.3752, 0.2428, 0.0508], ["O", 0.6365, 0.4469, 0.181], ["O", 0.5312, 0.1833, 0.2613], ["O", 0.1577, 0.2885, 0.2183], ["Lu", 0.2178, 0.4216, 0.371], ["O", 0.6222, 0.6255, 0.8244], ["O", 0.0151, 0.1004, 0.0157], ["O", 0.3413, 0.1776, 0.6548], ["Lu", 0.6186, 0.8928, 0.1578], ["Lu", 0.0037, 0.2255, 0.8627], ["Ga", 0.8078, 0.6545, 0.4418], ["O", 0.3662, 0.9143, 0.7345], ["Lu", 0.5333, 0.6014, 0.5423], ["O", 0.8691, 0.7332, 0.5623], ["O", 0.0505, 0.3433, 0.4602], ["Lu", 0.2049, 0.7093, 0.4833]]}, "run_times": ["r²SCAN and HSE06 on the channel's crystal in our DFT code (4 atoms): 11 s on 16 vCPUs (Intel Xeon).", "melt, quench and vibrations of the glass with PET-MAD, 6 runs (100 atoms): 2,247 to 3,230 s each on 4 vCPUs (AMD EPYC).", "r²SCAN relaxation of the glass in our DFT code, 6 runs (100 atoms): 243 to 832 s each on 16 vCPUs (AMD EPYC, Intel Xeon).", "levels of the glass in our DFT code, once with HSE06 and twice with dielectric-dependent PBE0, 6 runs (100 atoms): 797 to 1,416 s each on 16 vCPUs (Intel Xeon).", "melt and quench of the insulator on the channel with PET-MAD, 10 runs (282 atoms): 1,160 to 3,391 s each on 16 vCPUs (AMD EPYC).", "r²SCAN relaxation of the stack in our DFT code, 10 runs (372 atoms): 436 to 831 s each on 16 vCPUs (Intel Xeon)."]}